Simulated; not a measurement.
{"material": "amorphous SiO₂/largely crystalline HfO₂ with an oxide layer of 75% Ti and 25% Tb", "family": "dipole layers between amorphous silica and largely crystalline hafnia", "design": {"dopant": "Tb", "codopant": "Ti", "share": 75}, "added_cations_1e14_per_cm2": {"Tb": 1.81, "Ti": 5.44}, "method": "Learned potentials made this structure. NEP89 quenched the two films, and PET-MAD relaxed them, and then, with every mass set to 25 u, melted the middle of the stack at 5000 K, held it at 3200 K for 4.5 ps, cooled it to 1400 K in 9 ps and then to 100 K, and relaxed it. r²SCAN in our DFT code at 500 eV (PAW, Γ point, dipole correction) then relaxed it for up to 12 steps, towards 0.12 eV/Å. Atoms tagged 0 stayed where the potentials put them, and those tagged 2 moved as one body. The undoped stacks' and crystalline oxides' values were calculated beforehand in our DFT code, with the same PAW files. A threshold shift is the vacuum step of a blank, which is the same stack with a layer of HfO₂, less this stack's. The learned potential is poor for open 4f shells, so it melted Y in place of Tb, and only the DFT relaxation tells the two apart. There Tb is trivalent, with its 4f electrons held in the core, so their levels are left out of the gap.", "check_against_measurements": "This method missed its check: for six elements, differences between mean shifts were 0.32 V off, where 0.25 was allowed and predicting no change gives 0.44. That supports a large change's direction, and not its size. The other quantities are unchecked. No measured shift was compared for Tb. Measured with Ti alone, in other stacks: about +0.25 V for 1 nm of its oxide (Maeng et al., Applied Physics Letters 96, 082905, 2010).", "limits": "There is no silicon channel, gate metal or fixed charge, and the layer was put at the interface by hand. The potentials have no explicit long-range electrostatics. PET-MAD's energies favour large dipoles more than r²SCAN's do, so it probably exaggerates differences between layers. The slab's free faces can set its gap. The melt's height is fixed by an assumed volume for each oxide, which the added thickness mostly repeats.", "note": "This is one small glass. Its step scatters from glass to glass by 0.6 to 1.2 V, depending on the layer, so only the mean of many is a prediction. A state's shares are as our DFT code divides it among the atoms, and another division would give other shares.", "caution": "Some of these results are doubtful; see the notes after them.", "zero_of_the_shifts": "The blank only adds HfO₂ to HfO₂, which should shift nothing, yet its vacuum step lies 0.26 ± 0.05 V from that of the stack with no layer, for an unknown cause. So the zero of these shifts is unsure by about that much, and those from the blank were mostly more negative than the measured ones. This layer's mean shift is negative from the blank and positive from the stack with no layer, so the calculation doesn't show which way it moves a threshold.", "threshold_shift_of_all_cells_V": {"mean": -0.127, "standard_error": 0.06, "cells": 128, "mean_from_the_stack_with_no_layer": 0.138}, "r2SCAN": {"vacuum_step_hafnia_less_silica_eV": -2.109, "slab_gap_eV": 2.957, "highest_filled_state_shares": {"O": 0.95, "Si": 0.03, "Hf": 0.0, "Tb": 0.02, "Ti": 0.01}, "lowest_empty_state_shares": {"O": 0.2, "Si": 0.01, "Hf": 0.04, "Tb": 0.0, "Ti": 0.76}, "threshold_shift_V": 0.516, "largest_force_left_eV_per_angstrom": 0.118, "dopants": {"Tb": {"effective_coordination_number": 5.01, "oxygen_bond_angstrom": 2.224, "share_of_its_oxygens_on_Si": 0.18, "share_of_its_oxygens_on_Hf": 0.64}, "Ti": {"effective_coordination_number": 4.33, "oxygen_bond_angstrom": 1.861, "share_of_its_oxygens_on_Si": 0.28, "share_of_its_oxygens_on_Hf": 0.68}}, "Si_O_Si_bridges": 43, "oxygens_on_one_Si": 10, "O_O_bonds": 0}, "structure_from_the_learned_potentials": {"cell_angstrom": [10.5, 10.5, 29.0], "elements": "O O O Si O Si O Si O O O Si Si O Si O Si O O Si O O O Si Si O O O Si Si O Si O Si O Si O Si O Si O O Si O Si O O O O Si O O O O O O O O O O Si O Si O Si O O O O O Si O O O O O Hf O Hf Hf Hf Hf O O O O Hf O O Hf O O Hf O O Hf O O Hf O O O Hf O O O O Hf O Hf Hf O O O Hf O Hf O Hf O Hf O O Hf O O O O O O O O O O Hf Hf O Hf O Hf O O Hf O Tb Tb O Ti Ti O Ti O Ti O O O O Ti O O O O O Ti O O O", "tags": "00010110010111000001011011011100011010101001101101001010110000110101000111112111221121212222221222112111212122122211121211122221211211212212211211111111111111111111111", "positions_angstrom": [[5.747, 2.725, 7.639], [1.735, 3.892, 5.67], [0.318, 4.396, 7.817], [6.395, 2.942, 9.136], [6.294, 5.914, 7.499], [4.927, 3.191, 11.947], [1.968, 3.969, 9.854], [0.259, 4.372, 6.189], [9.318, 0.576, 5.408], [0.658, 3.114, 11.952], [5.131, 6.697, 5.403], [0.687, 8.561, 12.104], [0.804, 4.93, 9.241], [5.105, 4.507, 12.966], [8.843, 1.992, 6.069], [10.344, 5.91, 5.786], [7.461, 5.685, 8.601], [9.013, 8.357, 6.048], [1.593, 8.544, 7.772], [8.324, 9.517, 12.389], [6.5, 4.325, 5.448], [5.715, 8.865, 9.732], [0.555, 7.135, 12.954], [5.953, 2.95, 6.05], [1.632, 7.96, 9.306], [7.802, 8.449, 11.307], [3.918, 0.04, 8.635], [10.074, 4.878, 10.319], [9.792, 3.939, 11.619], [4.301, 8.958, 8.972], [9.634, 3.344, 5.579], [9.035, 6.769, 6.25], [1.346, 0.962, 8.441], [2.082, 3.723, 11.449], [5.389, 4.323, 16.012], [6.416, 5.857, 5.87], [0.58, 8.385, 10.454], [2.049, 9.017, 6.29], [7.155, 1.596, 9.609], [10.226, 0.905, 8.472], [7.028, 6.476, 9.92], [4.352, 7.884, 7.742], [3.193, 3.701, 6.398], [1.453, 6.38, 9.087], [6.454, 7.765, 10.734], [0.735, 9.336, 5.432], [3.1, 8.369, 9.914], [8.685, 7.65, 16.361], [9.304, 1.963, 7.638], [8.34, 1.488, 10.711], [8.743, 6.346, 7.823], [9.842, 10.011, 7.745], [9.526, 4.897, 12.912], [4.4, 3.028, 5.485], [9.918, 9.451, 12.526], [3.531, 5.275, 6.879], [5.413, 7.368, 11.867], [3.341, 2.827, 11.818], [7.236, 1.981, 5.734], [2.794, 10.474, 6.397], [9.833, 9.723, 6.145], [7.792, 6.409, 5.295], [8.588, 5.155, 14.196], [8.558, 2.952, 11.39], [3.943, 6.858, 6.505], [9.724, 1.015, 9.998], [7.516, 4.09, 8.918], [5.44, 3.386, 10.397], [2.828, 7.73, 5.692], [3.059, 2.506, 7.52], [2.815, 0.906, 7.75], [7.925, 0.493, 11.879], [5.854, 2.902, 19.998], [5.61, 5.531, 19.291], [5.833, 9.441, 16.487], [3.806, 0.258, 18.198], [0.463, 5.513, 23.275], [5.573, 7.968, 20.109], [3.338, 3.648, 16.191], [0.276, 1.559, 19.358], [2.214, 8.177, 22.17], [7.462, 5.514, 23.275], [9.2, 2.76, 20.123], [9.83, 2.142, 17.685], [7.463, 6.766, 21.691], [7.418, 4.061, 14.385], [9.212, 8.177, 22.173], [2.879, 6.804, 14.369], [7.46, 4.042, 21.887], [5.709, 2.926, 22.177], [0.461, 9.292, 21.887], [9.21, 4.366, 23.702], [7.463, 0.261, 23.281], [7.46, 1.515, 21.699], [7.562, 6.436, 14.206], [0.462, 0.26, 23.281], [5.717, 9.614, 23.702], [2.212, 4.364, 23.704], [3.838, 6.564, 19.603], [2.357, 5.278, 19.617], [7.465, 9.295, 21.884], [5.879, 0.396, 19.588], [7.624, 1.512, 19.624], [7.354, 8.513, 18.455], [5.707, 1.558, 23.653], [3.772, 1.693, 15.402], [2.21, 6.806, 23.642], [0.746, 6.413, 19.596], [5.712, 6.809, 23.645], [3.961, 5.513, 23.273], [7.088, 8.366, 15.39], [3.958, 4.04, 21.885], [9.21, 9.612, 23.705], [9.214, 1.556, 23.653], [0.191, 3.434, 16.388], [9.172, 0.211, 19.571], [6.097, 4.046, 18.01], [2.209, 1.554, 23.656], [2.504, 0.295, 16.748], [5.709, 4.368, 23.699], [4.132, 1.773, 19.53], [7.261, 2.418, 17.796], [0.247, 7.298, 17.839], [2.21, 2.923, 22.18], [0.462, 6.765, 21.689], [3.962, 6.766, 21.689], [2.214, 9.611, 23.7], [8.587, 10.326, 16.46], [9.214, 6.807, 23.647], [0.98, 0.037, 18.045], [2.192, 2.24, 19.944], [0.462, 1.513, 21.698], [2.156, 7.816, 20.031], [3.208, 5.67, 16.808], [9.21, 2.925, 22.178], [5.476, 9.313, 18.389], [3.959, 1.514, 21.697], [5.715, 8.177, 22.17], [4.162, 7.771, 17.982], [3.964, 0.261, 23.28], [3.966, 9.293, 21.886], [9.256, 7.438, 19.97], [7.308, 6.883, 19.565], [0.462, 4.04, 21.887], [9.556, 9.172, 18.013], [3.891, 8.335, 12.989], [2.261, 5.145, 12.232], [3.666, 7.285, 16.179], [1.542, 5.806, 13.733], [6.734, 1.43, 15.279], [9.414, 6.13, 17.131], [4.245, 3.164, 18.017], [5.971, 5.205, 14.415], [1.694, 4.299, 15.051], [9.511, 2.416, 15.186], [5.354, 7.023, 15.241], [9.645, 5.219, 15.467], [8.279, 1.546, 16.225], [7.809, 5.548, 18.012], [1.868, 2.408, 16.915], [5.537, 1.948, 12.742], [7.65, 9.293, 13.822], [2.747, 8.976, 16.037], [5.253, 1.075, 14.338], [0.015, 4.833, 17.948], [4.926, 9.908, 13.932], [2.068, 9.229, 12.502]]}, "structure_after_r2SCAN": {"cell_angstrom": [10.5, 10.5, 29.0], "elements": "O O O Si O Si O Si O O O Si Si O Si O Si O O Si O O O Si Si O O O Si Si O Si O Si O Si O Si O Si O O Si O Si O O O O Si O O O O O O O O O O Si O Si O Si O O O O O Si O O O O O Hf O Hf Hf Hf Hf O O O O Hf O O Hf O O Hf O O Hf O O Hf O O O Hf O O O O Hf O Hf Hf O O O Hf O Hf O Hf O Hf O O Hf O O O O O O O O O O Hf Hf O Hf O Hf O O Hf O Tb Tb O Ti Ti O Ti O Ti O O O O Ti O O O O O Ti O O O", "tags": "00010110010111000001011011011100011010101001101101001010110000110101000111112111221121212222221222112111212122122211121211122221211211212212211211111111111111111111111", "positions_angstrom": [[5.747, 2.725, 7.639], [1.735, 3.892, 5.67], [0.318, 4.396, 7.817], [6.38, 2.967, 9.117], [6.294, 5.914, 7.499], [4.928, 3.292, 11.836], [2.009, 3.919, 9.767], [0.259, 4.372, 6.189], [9.318, 0.576, 5.408], [0.69, 3.066, 11.863], [5.131, 6.697, 5.403], [0.708, 8.654, 12.037], [0.864, 4.929, 9.203], [5.047, 4.619, 12.826], [8.843, 1.992, 6.069], [10.344, 5.91, 5.786], [7.461, 5.685, 8.601], [9.013, 8.357, 6.048], [1.593, 8.544, 7.772], [8.341, 9.546, 12.336], [6.5, 4.325, 5.448], [5.716, 8.853, 9.737], [0.643, 7.237, 12.91], [5.953, 2.95, 6.05], [1.654, 7.954, 9.292], [7.852, 8.493, 11.228], [3.918, 0.04, 8.635], [10.126, 4.882, 10.258], [9.85, 3.933, 11.539], [4.311, 8.961, 8.965], [9.634, 3.344, 5.579], [9.035, 6.769, 6.25], [1.346, 0.962, 8.441], [2.102, 3.69, 11.359], [5.518, 4.333, 15.739], [6.416, 5.857, 5.87], [0.573, 8.385, 10.406], [2.049, 9.017, 6.29], [7.11, 1.63, 9.644], [10.226, 0.905, 8.472], [7.05, 6.472, 9.924], [4.352, 7.884, 7.742], [3.193, 3.701, 6.398], [1.532, 6.369, 9.075], [6.494, 7.773, 10.725], [0.735, 9.336, 5.432], [3.118, 8.365, 9.921], [9.064, 7.61, 16.078], [9.304, 1.963, 7.638], [8.326, 1.519, 10.709], [8.743, 6.346, 7.823], [9.842, 10.011, 7.745], [9.669, 4.968, 12.786], [4.4, 3.028, 5.485], [9.935, 9.518, 12.483], [3.531, 5.275, 6.879], [5.506, 7.356, 11.898], [3.363, 2.829, 11.799], [7.236, 1.981, 5.734], [2.794, 10.474, 6.397], [9.833, 9.723, 6.145], [7.792, 6.409, 5.295], [8.66, 5.191, 14.016], [8.582, 2.988, 11.363], [3.943, 6.858, 6.505], [9.699, 1.018, 9.989], [7.516, 4.09, 8.918], [5.369, 3.5, 10.283], [2.828, 7.73, 5.692], [3.059, 2.506, 7.52], [2.815, 0.906, 7.75], [7.916, 0.53, 11.882], [6.025, 2.83, 19.648], [5.749, 5.47, 18.951], [5.869, 9.604, 16.169], [3.899, 0.227, 17.896], [0.608, 5.394, 22.909], [5.743, 7.917, 19.74], [3.468, 3.666, 15.94], [0.442, 1.47, 19.023], [2.359, 8.059, 21.804], [7.607, 5.395, 22.909], [9.351, 2.672, 19.768], [9.954, 2.045, 17.369], [7.609, 6.647, 21.326], [7.455, 4.128, 14.025], [9.358, 8.058, 21.807], [3.007, 6.735, 14.181], [7.606, 3.923, 21.521], [5.855, 2.808, 21.811], [0.607, 9.174, 21.522], [9.356, 4.247, 23.336], [7.609, 0.143, 22.915], [7.606, 1.397, 21.334], [7.695, 6.499, 14.127], [0.608, 0.142, 22.916], [5.862, 9.496, 23.337], [2.358, 4.245, 23.339], [3.955, 6.479, 19.217], [2.532, 5.144, 19.318], [7.61, 9.176, 21.518], [6.037, 0.339, 19.236], [7.792, 1.425, 19.258], [7.363, 8.295, 17.824], [5.852, 1.439, 23.288], [3.924, 1.703, 15.158], [2.356, 6.687, 23.277], [0.904, 6.223, 19.266], [5.857, 6.69, 23.279], [4.106, 5.395, 22.907], [7.302, 8.417, 15.406], [4.104, 3.922, 21.519], [9.356, 9.494, 23.34], [9.359, 1.437, 23.288], [0.308, 3.38, 16.128], [9.332, 0.11, 19.25], [6.257, 3.979, 17.682], [2.355, 1.435, 23.29], [2.685, 0.305, 16.374], [5.855, 4.249, 23.333], [4.278, 1.723, 19.189], [7.418, 2.36, 17.453], [0.557, 7.183, 17.532], [2.355, 2.805, 21.814], [0.607, 6.646, 21.324], [4.108, 6.648, 21.324], [2.36, 9.493, 23.334], [8.65, 10.206, 16.215], [9.36, 6.688, 23.281], [1.145, -0.01, 17.672], [2.337, 2.172, 19.615], [0.607, 1.395, 21.332], [2.293, 7.69, 19.696], [3.395, 5.646, 16.659], [9.356, 2.807, 21.813], [5.552, 9.303, 18.046], [4.104, 1.396, 21.332], [5.86, 8.059, 21.805], [4.176, 7.839, 17.704], [4.11, 0.142, 22.915], [4.112, 9.175, 21.521], [9.364, 7.367, 19.51], [7.406, 6.809, 19.161], [0.608, 3.922, 21.522], [9.84, 9.082, 17.701], [3.883, 8.423, 12.853], [2.231, 5.167, 12.051], [3.78, 7.282, 15.928], [1.589, 5.828, 13.573], [6.948, 1.452, 14.978], [9.598, 6.088, 16.897], [4.394, 3.115, 17.705], [6.042, 5.317, 14.188], [1.787, 4.331, 14.86], [9.661, 2.369, 14.886], [5.483, 7.067, 15.139], [9.7, 5.106, 15.293], [8.45, 1.47, 15.926], [7.936, 5.461, 17.658], [2.004, 2.392, 16.638], [5.682, 2.108, 12.576], [7.674, 9.27, 13.757], [2.961, 9.015, 15.591], [5.41, 1.121, 14.091], [0.155, 4.739, 17.751], [5.025, 10.046, 13.506], [2.067, 9.388, 12.37]]}, "notes_on_the_results": {"known_limit": "Where our DFT code holds a lanthanide's 4f shell in the core, it uses pslibrary's PAW files with an added f projector. That projector was set by agreement with VASP, so a repeat in VASP isn't wholly independent. "}, "run_times": ["melt and quench of 2 cells with the learned potential PET-MAD, 64 runs (167 atoms): 2,082 to 5,155 s each on 4 vCPUs (AMD EPYC, Intel Xeon).", "r²SCAN relaxation in our DFT code, 128 runs (167 atoms): 120 to 1,335 s each on 16 vCPUs (AMD EPYC, Intel Xeon).", "HSE06 single point in our DFT code, 4 runs (167 atoms): 457 to 1,070 s each on 16 vCPUs (AMD EPYC, Intel Xeon)."]}